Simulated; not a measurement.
{"material": "Fd-3m ScNi₂(111) on F-43m NiMnSb(111)", "family": "joints between two conductors", "design": {"substrate": "NiMnSb", "film": "ScNi2", "fit": 1}, "method": "One abrupt interface between two stoichiometric slabs in vacuum, at 0 K, with the film strained to the substrate. Indices are on the axes of each space group's standard setting. Each crystal was relaxed beforehand in r²SCAN+rVV10 in VASP. The learned potential PET-MAD ranked its faces and endings, and with D3 chose the arrangement, and but for magnetic metals and some other magnets set the film's thinning and inner displacements and each slab's far face, which DFT holds as they are. r²SCAN+rVV10 in our DFT code (PAW, 480 eV, dipole correction) relaxed up to 6 Å on each side of the interface, and the same atoms of each slab alone, for up to three pairs of endings. The values are those of the pair with the highest work of separation less the cost of its two cuts, which is the potential's less what the bare slabs gain in DFT.", "check_against_measurements": {"summary": "The works were compared with published values for 30 pairs. The 6 pairs of solid elements, whose values rest on estimated surface energies, were 0.27 J/m² off (root mean square), but the 24 of a metal on a carbide, nitride or boride, mostly measured as liquid drops and then raised by 28% (the median by which the solid metals' calculated surface energies exceed their liquids' measured surface tensions), were 1.3 J/m² too high on average, and their differences hardly beat predicting none (1.15 against 1.26 J/m²). The work functions of 41 faces, nearly all of elements, were 0.31 eV off, and 0.11 eV too low on average. Works between other compounds, and the distance, are unchecked. About a fifth of the library was added after this comparison: most of its magnets, ordered alloys and semimetals, every crystal of over 24 atoms, and those with Pr, Nd or a noble gas.", "properties": {"work of separation": {"bar": "missed, with an error in a change of 1.18 J/m², against a bar of 0.45 and 1.44 for predicting no change", "least_change_taken_as_resolved": "1.45 J/m²"}, "contact potential": {"bar": "missed, with an error in a change of 0.41 eV, against a bar of 0.30 and 0.82 for predicting no change", "least_change_taken_as_resolved": "0.45 eV"}}}, "warnings": ["r²SCAN often makes a magnetic metal's moments too large, as it may NiMnSb's.", "Nothing tests how far the two crystals would react in time, or whether this interface could be grown. Other faces, endings or oxygen contents can give very different values."], "substrate": {"formula": "NiMnSb", "space_group": "F-43m", "lattice_lengths_A": [5.867, 5.867, 5.867], "face": "(111)", "cells_in_the_ending": 1, "outer_planes_before_relaxing": "Mn, Ni at 0.8 Å, Sb at 1.7 Å", "on_the_relaxed_bare_face": "each element's outermost atom lies at a depth of 0.0 Å for Mn, 0.8 Å for Ni and 1.6 Å for Sb", "bare_work_function_eV": 3.83}, "film": {"formula": "ScNi2", "space_group": "Fd-3m", "lattice_lengths_A": [6.838, 6.838, 6.838], "face": "(111)", "cells_in_the_ending": 1, "outer_planes_before_relaxing": "Ni₃, Sc at 1.5 Å, Ni at 2.0 Å, Sc at 2.5 Å", "on_the_relaxed_bare_face": "each element's outermost atom lies at a depth of 0.0 Å for Ni and 1.1 Å for Sc", "note": "The lattice lengths are the unstrained crystal's, and the bare levels the strained film's.", "bare_work_function_eV": 4.8}, "fit": "3 cells of ScNi₂(111) on 4 of NiMnSb(111), with [11-2] along [01-1], in 59.6 Å² and 102 atoms; the film is strained by −0.9% and −0.9% in the plane and +0.8% along its normal", "values": {"work_of_separation_J_per_m2": 3.22, "shortest_distance_across_A": 2.3, "contact_potential_eV": 0.97}, "standard_errors": {}, "definitions": {"work_of_separation_J_per_m2": "The energy to part the interface into two relaxed slabs, with the film still strained.", "shortest_distance_across_A": "The shortest distance between an atom of the substrate and one of the film.", "contact_potential_eV": "The film's work function less the substrate's, on the bare faces that join."}, "search": ["the learned potential PET-MAD, with D3's dispersion, relaxed 30 placings of 3 pairs of endings, and has a work of separation of 4.42 J/m² for this one", "NiMnSb ends, before relaxing and in one cell of its face, in Mn, Ni at 0.8 Å, Sb at 1.7 Å", "ScNi₂ ends, before relaxing and in one cell of its face, in Ni₃, Sc at 1.5 Å, Ni at 2.0 Å, Sc at 2.5 Å", "the potential has no spin, and was given Ti in place of Mn", "in the search, magnetic NiMnSb kept its bulk's structure throughout"], "other_endings": ["in the same DFT with ScNi₂ ending in Sc, Ni at 0.5 Å, Sc at 1.0 Å, Ni₃ at 2.5 Å, which ranks 0.29 J/m² behind: contact potential −0.07 eV and work of separation 2.94 J/m², with a bare work function of 3.76 eV for ScNi₂ and Ni–Mn nearest across (its joined cell's furthest atom, of Sc, moved 0.66 Å)"], "bonding": "shortest distance across 2.30 Å (Ni–Mn, the film's atom first); contacts within 1.17 times their covalent radii and 0.7 Å of both atoms' shortest: Ni–Mn 20.1 per nm² at 2.30–2.83 Å, Ni–Ni 10.1 per nm² at 2.54–2.64 Å, Sc–Mn 1.7 per nm² at 2.99 Å", "magnetism": ["bulk NiMnSb is ferromagnetic, with 3.9 µB on Mn and 4.0 µB for each formula unit, which came lowest from 9 collinear starts in VASP's r²SCAN before it was relaxed, by 77 meV for each magnetic atom; longer and non-collinear orders weren't tried, and the real crystal's may differ", "in our DFT code's spheres, which differ from VASP's, its magnetic atoms nearest the interface have 3.5 to 3.6 µB on Mn, against 4.0 µB on Mn at the bare face; inside the slab they have 3.9 µB on Mn", "with spins started as in the bulk, the joined cell has 66.9 µB, and its parts 66.4"], "moments_of_the_structures_atoms_bohr_magnetons": [-0.09, 0.14, 3.81, -0.06, 0.23, 3.88, -0.05, 0.21, 3.9, -0.06, 0.35, 3.6, -0.09, 0.14, 3.81, -0.06, 0.23, 3.87, -0.05, 0.21, 3.9, -0.06, 0.25, 3.63, -0.09, 0.13, 3.81, -0.06, 0.23, 3.87, -0.05, 0.21, 3.91, -0.06, 0.32, 3.5, -0.09, 0.14, 3.81, -0.06, 0.23, 3.88, -0.05, 0.22, 3.9, -0.06, 0.3, 3.5, 0.03, -0.01, 0.02, 0.0, 0.01, 0.01, -0.0, 0.04, -0.01, 0.01, 0.04, 0.02, -0.02, 0.1, -0.05, 0.27, 0.29, 0.38, 0.03, -0.03, 0.01, 0.0, 0.0, 0.0, 0.0, 0.01, -0.01, 0.02, 0.03, 0.04, -0.02, 0.08, -0.06, 0.21, 0.37, 0.31, 0.03, 0.0, 0.01, 0.02, 0.02, 0.01, -0.01, 0.01, -0.01, 0.05, 0.04, 0.04, -0.03, 0.16, -0.05, 0.26, 0.23, 0.22], "structure": {"cell_A": [[8.297, 0.0, 0.0], [-4.148, 7.185, 0.0], [0.0, 0.0, 38.4]], "symbols": "Sb Ni Mn Sb Ni Mn Sb Ni Mn Sb Ni Mn Sb Ni Mn Sb Ni Mn Sb Ni Mn Sb Ni Mn Sb Ni Mn Sb Ni Mn Sb Ni Mn Sb Ni Mn Sb Ni Mn Sb Ni Mn Sb Ni Mn Sb Ni Mn Sc Ni Sc Ni Ni Ni Sc Ni Sc Ni Ni Ni Sc Ni Sc Ni Ni Ni Sc Ni Sc Ni Ni Ni Sc Ni Sc Ni Ni Ni Sc Ni Sc Ni Ni Ni Sc Ni Sc Ni Ni Ni Sc Ni Sc Ni Ni Ni Sc Ni Sc Ni Ni Ni", "substrate_atoms": 48, "positions_from_the_learned_potential_A": [[0.0, 2.4, 7.22], [2.07, 1.2, 8.06], [6.22, 3.59, 8.91], [2.07, 1.2, 10.61], [6.22, 3.59, 11.45], [-0.0, 2.4, 12.3], [-0.0, 0.0, 13.99], [0.0, 2.4, 14.84], [2.07, 1.2, 15.69], [-0.0, 2.4, 17.38], [2.07, 1.2, 18.23], [0.0, 0.0, 19.07], [-2.07, 5.99, 7.22], [0.0, 4.79, 8.06], [4.15, 7.18, 8.91], [-0.0, 4.79, 10.61], [4.15, 7.18, 11.45], [-2.07, 5.99, 12.3], [-2.07, 3.59, 13.99], [-2.07, 5.99, 14.84], [-0.0, 4.79, 15.69], [-2.07, 5.99, 17.38], [-0.0, 4.79, 18.23], [-2.07, 3.59, 19.07], [4.15, 2.4, 7.22], [6.22, 1.2, 8.06], [2.07, 3.59, 8.91], [6.22, 1.2, 10.61], [2.07, 3.59, 11.45], [4.15, 2.4, 12.3], [4.15, 0.0, 13.99], [4.15, 2.4, 14.84], [6.22, 1.2, 15.69], [4.15, 2.4, 17.38], [6.22, 1.2, 18.23], [4.15, 0.0, 19.07], [2.07, 5.99, 7.22], [4.15, 4.79, 8.06], [-0.0, 7.18, 8.91], [4.15, 4.79, 10.61], [-0.0, 7.18, 11.45], [2.07, 5.99, 12.3], [2.07, 3.59, 13.99], [2.07, 5.99, 14.84], [4.15, 4.79, 15.69], [2.07, 5.99, 17.38], [4.15, 4.79, 18.23], [2.07, 3.59, 19.07], [1.25, 5.65, 31.18], [-0.13, 3.25, 30.66], [-1.51, 5.65, 30.08], [0.56, 2.05, 28.71], [-1.52, 3.26, 28.71], [0.56, 4.46, 28.71], [-1.52, 5.65, 27.17], [1.25, 5.65, 26.71], [-0.13, 3.26, 26.2], [-2.21, 6.85, 24.71], [-0.13, 5.65, 24.71], [-2.21, 4.44, 24.78], [-0.18, 3.26, 23.27], [-1.59, 5.52, 22.77], [1.24, 5.66, 22.04], [-0.74, 4.54, 20.68], [1.17, 3.26, 21.06], [-0.82, 2.07, 20.65], [1.25, 0.86, 31.18], [4.02, 5.65, 30.66], [6.78, 0.86, 30.08], [4.71, 4.45, 28.71], [2.63, 5.65, 28.71], [-3.59, 6.85, 28.71], [6.78, 0.86, 27.17], [1.25, 0.86, 26.71], [4.01, 5.65, 26.2], [6.08, 2.07, 24.78], [-0.13, 0.87, 24.74], [1.94, 6.85, 24.72], [4.04, 5.63, 23.27], [6.74, 0.97, 22.8], [1.25, 0.88, 22.05], [3.32, 6.84, 21.07], [-2.88, 5.61, 20.64], [3.38, 4.48, 20.74], [5.4, 3.25, 31.18], [4.02, 0.86, 30.66], [2.64, 3.25, 30.08], [0.56, 6.84, 28.71], [2.63, 0.86, 28.71], [4.71, 2.06, 28.71], [2.63, 3.26, 27.17], [5.4, 3.26, 26.71], [4.01, 0.86, 26.2], [1.94, 4.46, 24.72], [4.02, 3.26, 24.76], [1.94, 2.06, 24.71], [4.03, 0.89, 23.26], [2.74, 3.26, 22.77], [5.37, 3.25, 22.01], [3.23, 2.02, 20.62], [5.44, 0.94, 20.73], [-0.86, 6.89, 21.09]], "relaxed_positions_A": [[0.0, 2.4, 7.22], [2.07, 1.2, 8.06], [6.22, 3.59, 8.91], [2.07, 1.2, 10.61], [6.22, 3.59, 11.45], [0.0, 2.4, 12.3], [0.0, 0.0, 13.99], [0.01, 2.39, 14.86], [2.09, 1.2, 15.72], [0.02, 2.42, 17.41], [2.18, 1.22, 18.27], [0.19, 0.11, 18.94], [-2.07, 5.99, 7.22], [0.0, 4.79, 8.06], [4.15, 7.18, 8.91], [0.0, 4.79, 10.61], [4.15, 7.18, 11.45], [-2.07, 5.99, 12.3], [-2.07, 3.59, 13.99], [-2.07, 5.99, 14.85], [0.02, 4.79, 15.74], [-2.02, 5.98, 17.41], [0.01, 4.76, 18.38], [-2.17, 3.59, 19.09], [4.15, 2.4, 7.22], [6.22, 1.2, 8.06], [2.07, 3.59, 8.91], [6.22, 1.2, 10.61], [2.07, 3.59, 11.45], [4.15, 2.4, 12.3], [4.15, 0.0, 13.99], [4.16, 2.4, 14.85], [6.25, 1.19, 15.73], [4.24, 2.44, 17.39], [6.3, 1.21, 18.41], [4.21, 0.01, 18.83], [2.07, 5.99, 7.22], [4.15, 4.79, 8.06], [0.0, 7.18, 8.91], [4.15, 4.79, 10.61], [0.0, 7.18, 11.45], [2.07, 5.99, 12.3], [2.07, 3.59, 13.99], [2.08, 5.99, 14.87], [4.16, 4.81, 15.73], [2.11, 6.01, 17.43], [4.19, 4.88, 18.37], [2.16, 3.6, 18.79], [1.22, 5.65, 31.11], [-0.16, 3.26, 30.6], [-1.54, 5.65, 30.02], [0.53, 2.06, 28.64], [-1.55, 3.26, 28.64], [0.53, 4.46, 28.64], [-1.55, 5.66, 27.1], [1.22, 5.65, 26.65], [-0.16, 3.26, 26.13], [-2.24, 6.85, 24.67], [-0.16, 5.64, 24.65], [-2.24, 4.45, 24.7], [-0.18, 3.26, 23.19], [-1.63, 5.6, 22.73], [1.2, 5.65, 21.93], [-0.84, 4.47, 20.82], [1.13, 3.27, 20.86], [-0.87, 2.03, 20.61], [1.22, 0.86, 31.11], [3.99, 5.65, 30.6], [6.75, 0.86, 30.02], [4.68, 4.45, 28.64], [2.59, 5.65, 28.64], [-3.62, 6.85, 28.64], [6.75, 0.87, 27.1], [1.22, 0.86, 26.65], [3.98, 5.66, 26.13], [6.05, 2.06, 24.67], [-0.16, 0.86, 24.65], [1.91, 6.85, 24.64], [3.99, 5.64, 23.17], [6.74, 0.92, 22.69], [1.19, 0.87, 21.91], [3.23, 6.77, 20.89], [-2.95, 5.58, 20.65], [3.33, 4.41, 20.74], [5.37, 3.25, 31.11], [3.99, 0.86, 30.6], [2.6, 3.26, 30.02], [0.53, 6.85, 28.64], [2.59, 0.86, 28.64], [4.68, 2.06, 28.64], [2.6, 3.26, 27.1], [5.37, 3.26, 26.65], [3.98, 0.87, 26.13], [1.91, 4.45, 24.64], [3.99, 3.25, 24.66], [1.9, 2.05, 24.65], [3.95, 0.84, 23.16], [2.64, 3.21, 22.67], [5.34, 3.22, 21.96], [3.21, 2.01, 20.56], [5.35, 0.9, 20.75], [-0.94, 6.86, 20.89]], "largest_force_eV_per_A": 0.071}, "run_times": ["structure search with the learned potential PET-MAD and D3 (102 atoms): 193 s on 16 vCPUs (AMD EPYC).", "r²SCAN+rVV10 relaxation of a slab in our DFT code, 5 runs (48 to 102 atoms): 60 to 2,072 s each on 16 vCPUs (AMD EPYC, Intel Xeon).", "r²SCAN+rVV10 single point of a slab in our DFT code, 2 runs (102 atoms): 669 to 1,376 s each on 60 vCPUs (Intel Xeon).", "r²SCAN+rVV10 single point of a slab in our DFT code, 3 runs (48 to 54 atoms): 102 to 642 s each on 16 vCPUs (AMD EPYC)."]}